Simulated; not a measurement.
{"formula": "Cs3Fe2Br9", "space_group": "P6_3/mmc", "property": "a calculation that gave no result", "of": {"calculation": "magnetocrystalline anisotropy", "settings": {"functional": "r2SCAN", "self-consistent": false}}, "method": {"name": "magnetocrystalline anisotropy, for the crystal as relaxed in r²SCAN+U+rVV10 (U = 2.5 eV on Fe)", "program": "dft"}, "notes": ["The remaining notes are on the crystal's structure and ground state.", "In our tests on five chlorides and bromides, the gap in r²SCAN with a U was up to 1.5 eV too narrow.", "r²SCAN+U+rVV10 can choose the wrong magnetic order, or give one to a crystal that really has none."], "structure": {"cell": {"a": 7.524, "c": 18.628}, "sites": [["Cs", "2b", 0, 0, 0.25], ["Cs", "4f", "1/3", "2/3", 0.0802], ["Fe", "4f", "1/3", "2/3", 0.6548], ["Br", "6h", 0.5113, 0.0226, 0.25], ["Br", "12k", 0.1715, 0.343, 0.5875]], "relaxed_in": "r²SCAN+U+rVV10 (U = 2.5 eV on Fe)", "starting_structure": "a measured one from the Crystallography Open Database"}, "ground_state": {"method": "r²SCAN+U+rVV10", "program": "dft", "energy_above_hull_meV_per_atom": 0, "magnetic_order": "antiferromagnetic"}, "notes_on_the_results": {"notes": ["The anisotropy is not settled, since the spins' response to spin–orbit coupling comes out unstable. An unstable response may be the method's fault, or the calculated collinear order may be no minimum."]}, "run_times": {"this_calculation": ["r²SCAN single point with force-theorem magnetic anisotropy, stopped by an error, 3 runs (56 atoms, 6 k-points, spin-polarised): 7.2 to 11 min each on 16 vCPUs (AMD EPYC), summing to 26 min."]}}